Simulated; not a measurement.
{"material": "amorphous SiO₂/largely crystalline HfO₂ with an oxide layer of 75% Al and 25% Eu", "family": "dipole layers between amorphous silica and largely crystalline hafnia", "design": {"dopant": "Eu", "codopant": "Al", "share": 75}, "added_cations_1e14_per_cm2": {"Al": 5.44, "Eu": 1.81}, "method": "Learned potentials made this structure. NEP89 quenched the two films, and PET-MAD relaxed them, and then, with every mass set to 25 u, melted the middle of the stack at 5000 K, held it at 3200 K for 4.5 ps, cooled it to 1400 K in 9 ps and then to 100 K, and relaxed it. r²SCAN in VASP at 420 eV (PAW, Γ point, dipole correction) then relaxed it for up to 12 steps, towards 0.12 eV/Å. Atoms tagged 0 stayed where the potentials put them, and those tagged 2 moved as one body. A threshold shift is the vacuum step of a blank, which is the same stack with a layer of HfO₂, less this stack's. The learned potential is poor for open 4f shells, so it melted Y in place of Eu, and only the DFT relaxation tells the two apart. There Eu is trivalent, with its 4f electrons held in the core, so their levels are left out of the gap. Our DFT code has no PAW file of Eu, Gd or Yb with 4f in the core, so VASP calculated these cells. The undoped ones are our DFT code's.", "check_against_measurements": "This method missed its check: for six elements, differences between mean shifts were 0.32 V off, where 0.25 was allowed and predicting no change gives 0.44. That supports a large change's direction, and not its size. The other quantities are unchecked. Measured with Al alone, in other stacks: +40 mV for each 10¹⁴/cm² (Suarez-Segovia et al., IEEE Electron Device Letters), and +0.12 V for 0.56 nm of its oxide (Zheng et al., IEEE Transactions on Electron Devices, 2022). No measured shift was compared for Eu.", "limits": "There is no silicon channel, gate metal or fixed charge, and the layer was put at the interface by hand. The potentials have no explicit long-range electrostatics. PET-MAD's energies favour large dipoles more than r²SCAN's do, so it probably exaggerates differences between layers. The slab's free faces can set its gap. The melt's height is fixed by an assumed volume for each oxide, which the added thickness mostly repeats.", "note": "This is one small glass. Its step scatters from glass to glass by 0.6 to 1.2 V, depending on the layer, so only the mean of many is a prediction. A state's shares are of its weight inside VASP's PAW spheres, and another division would give other shares.", "zero_of_the_shifts": "The blank only adds HfO₂ to HfO₂, which should shift nothing, yet its vacuum step lies 0.26 ± 0.05 V from that of the stack with no layer, for an unknown cause. So the zero of these shifts is unsure by about that much, and those from the blank were mostly more negative than the measured ones.", "threshold_shift_of_all_cells_V": {"mean": 0.061, "standard_error": 0.088, "cells": 125, "mean_from_the_stack_with_no_layer": 0.329}, "r2SCAN": {"vacuum_step_hafnia_less_silica_eV": -2.455, "slab_gap_eV": 3.991, "highest_filled_state_shares": {"O": 1.0, "Si": 0.0, "Hf": 0.0, "Eu": 0.0, "Al": 0.0}, "lowest_empty_state_shares": {"O": 0.14, "Si": 0.0, "Hf": 0.86, "Eu": 0.0, "Al": 0.0}, "threshold_shift_V": 0.614, "largest_force_left_eV_per_angstrom": 0.337, "dopants": {"Al": {"effective_coordination_number": 3.87, "oxygen_bond_angstrom": 1.763, "share_of_its_oxygens_on_Si": 0.52, "share_of_its_oxygens_on_Hf": 0.43}, "Eu": {"effective_coordination_number": 5.67, "oxygen_bond_angstrom": 2.333, "share_of_its_oxygens_on_Si": 0.42, "share_of_its_oxygens_on_Hf": 0.58}}, "Si_O_Si_bridges": 41, "oxygens_on_one_Si": 14, "O_O_bonds": 0}, "structure_from_the_learned_potentials": {"cell_angstrom": [10.5, 10.5, 29.0], "elements": "O Si O Si O O Si Si O Si O Si O O O O Si O O O O Si Si O O O Si O O O O O Si O O O O Si O O O O Si O O Si Si Si O O O Si O O Si O O O O O O Si Si O O O O O Si Si Si Si O Hf O O Hf O O O Hf Hf O O O Hf O Hf O Hf O O Hf O O O O Hf O O O O O Hf Hf O O Hf Hf O O Hf Hf O Hf O O Hf O O O O O O O O Hf O Hf O Hf O O O O O O Hf O O O Hf Hf Hf Eu O O O O O O Al Eu O Al O O Al Al O Al Al O O", "tags": "00111000011111000101011110011001010101110110101111110011011000000000001111222222211212111121222212111111212122222222212111122221112212121111211111111111111111111111", "positions_angstrom": [[10.264, 2.8, 5.608], [2.263, 7.018, 7.152], [4.73, 5.347, 12.229], [7.415, 0.775, 12.301], [3.645, 7.819, 10.952], [3.798, 2.827, 8.397], [10.419, 5.594, 7.648], [8.931, 3.667, 6.117], [3.517, 6.931, 6.149], [4.045, 6.618, 16.359], [4.694, 1.304, 10.209], [3.548, 2.352, 9.904], [6.959, 3.788, 11.44], [5.457, 9.486, 11.035], [2.628, 7.058, 8.733], [5.298, 7.05, 7.973], [6.586, 6.3, 8.565], [8.115, 9.8, 12.405], [7.691, 7.498, 8.63], [9.049, 6.774, 10.753], [1.378, 5.684, 6.969], [8.457, 8.971, 13.717], [4.134, 9.039, 11.848], [9.106, 2.724, 10.162], [0.481, 0.056, 11.258], [4.754, 1.205, 6.456], [3.985, 2.627, 6.793], [7.105, 0.842, 10.692], [9.069, 7.457, 13.552], [5.816, 10.239, 8.426], [1.142, 0.468, 6.238], [4.441, 8.493, 13.318], [9.658, 3.0, 8.678], [3.019, 10.209, 11.95], [2.437, 2.69, 6.244], [1.734, 1.741, 12.945], [10.167, 6.987, 8.424], [6.219, 5.236, 11.58], [3.646, 3.588, 10.9], [6.23, 0.923, 13.428], [7.506, 3.908, 5.33], [1.086, 8.131, 10.589], [5.802, 0.182, 10.004], [3.308, 9.922, 7.548], [9.368, 4.49, 12.286], [5.055, 7.336, 6.386], [0.384, 9.5, 10.045], [9.063, 7.604, 9.43], [6.242, 5.842, 10.079], [8.48, 1.976, 12.565], [9.345, 9.169, 9.708], [3.236, 4.784, 11.871], [1.452, 8.335, 6.644], [1.031, 9.946, 8.644], [2.35, 7.175, 10.302], [2.166, 1.63, 10.284], [5.306, 8.948, 6.162], [2.216, 5.752, 11.054], [7.117, 6.056, 12.689], [5.923, 6.235, 5.52], [10.247, 4.506, 8.83], [1.723, 9.815, 7.223], [6.281, 4.722, 6.092], [6.855, 5.044, 7.581], [4.933, 3.802, 6.164], [8.547, 2.899, 7.499], [9.44, 5.187, 6.426], [0.447, 2.175, 8.093], [0.943, 2.064, 6.523], [4.836, 10.209, 7.121], [1.859, 0.818, 11.66], [8.532, 3.29, 11.601], [9.21, 10.292, 17.742], [0.149, 7.301, 16.668], [0.861, 6.139, 23.606], [0.856, 8.581, 23.668], [9.61, 2.193, 23.245], [2.607, 6.188, 21.648], [4.356, 6.138, 23.605], [2.608, 0.941, 21.664], [2.607, 7.434, 23.237], [2.448, 1.425, 19.446], [6.345, 4.308, 17.936], [9.607, 8.913, 21.855], [9.43, 4.536, 17.918], [6.11, 2.193, 23.245], [4.563, 2.073, 19.016], [6.113, 0.96, 19.469], [6.333, 7.551, 18.949], [2.72, 5.99, 19.385], [6.104, 6.192, 21.647], [4.678, 10.195, 15.455], [0.86, 4.775, 22.129], [2.608, 3.659, 21.848], [7.859, 8.581, 23.67], [0.858, 3.337, 23.664], [7.944, 10.007, 20.001], [9.608, 7.437, 23.238], [0.494, 2.126, 18.831], [9.53, 7.631, 18.916], [0.715, 6.311, 15.11], [4.286, 4.875, 20.057], [6.28, 2.091, 16.283], [9.695, 5.781, 19.516], [4.358, 10.027, 22.146], [0.888, 0.002, 20.033], [9.611, 6.189, 21.651], [10.208, 0.372, 16.045], [7.859, 10.029, 22.148], [6.11, 3.663, 21.85], [7.859, 0.895, 23.623], [2.608, 2.19, 23.246], [0.858, 10.027, 22.146], [9.612, 3.659, 21.846], [7.861, 4.775, 22.127], [0.861, 0.894, 23.622], [4.356, 8.579, 23.666], [9.566, 0.832, 19.536], [4.359, 0.893, 23.621], [7.849, 1.986, 18.971], [0.833, 9.159, 16.504], [2.858, 0.216, 17.983], [4.524, 10.154, 20.096], [6.109, 8.917, 21.858], [7.862, 3.338, 23.66], [6.109, 0.945, 21.664], [6.107, 7.435, 23.237], [4.258, 5.829, 17.786], [0.643, 3.589, 17.403], [8.608, 7.574, 16.577], [4.358, 4.775, 22.129], [2.607, 8.914, 21.855], [3.92, 2.296, 15.092], [9.609, 0.94, 21.665], [0.938, 4.986, 20.079], [7.856, 6.14, 23.6], [6.086, 9.858, 18.128], [2.787, 9.92, 16.272], [7.859, 5.118, 20.032], [9.681, 2.28, 16.511], [4.357, 3.336, 23.662], [7.828, 3.225, 17.001], [7.944, 8.739, 18.234], [6.019, 5.622, 19.385], [4.419, 3.424, 17.119], [9.385, 9.944, 14.613], [1.173, 6.035, 17.881], [7.09, 8.723, 14.554], [5.435, 7.204, 15.713], [1.595, 0.883, 15.467], [1.43, 3.59, 15.501], [5.376, 8.746, 14.705], [7.433, 6.402, 14.969], [2.449, 4.382, 13.227], [5.404, 1.313, 14.928], [7.833, 4.46, 15.539], [3.137, 7.942, 16.45], [2.251, 2.318, 14.476], [4.938, 8.766, 19.104], [3.553, 7.732, 19.361], [8.876, 6.164, 12.293], [1.92, 5.12, 14.71], [3.472, 5.404, 15.49], [2.498, 3.338, 18.215]]}, "structure_after_r2SCAN": {"cell_angstrom": [10.5, 10.5, 29.0], "elements": "O Si O Si O O Si Si O Si O Si O O O O Si O O O O Si Si O O O Si O O O O O Si O O O O Si O O O O Si O O Si Si Si O O O Si O O Si O O O O O O Si Si O O O O O Si Si Si Si O Hf O O Hf O O O Hf Hf O O O Hf O Hf O Hf O O Hf O O O O Hf O O O O O Hf Hf O O Hf Hf O O Hf Hf O Hf O O Hf O O O O O O O O Hf O Hf O Hf O O O O O O Hf O O O Hf Hf Hf Eu O O O O O O Al Eu O Al O O Al Al O Al Al O O", "tags": "00111000011111000101011110011001010101110110101111110011011000000000001111222222211212111121222212111111212122222222212111122221112212121111211111111111111111111111", "positions_angstrom": [[10.264, 2.8, 5.608], [2.263, 7.018, 7.152], [4.843, 5.297, 12.228], [7.7, 0.51, 12.265], [3.756, 7.73, 10.921], [3.798, 2.827, 8.397], [10.419, 5.594, 7.648], [8.931, 3.667, 6.117], [3.517, 6.931, 6.149], [4.565, 6.111, 16.407], [5.027, 1.442, 10.236], [3.734, 2.321, 9.917], [7.033, 3.691, 11.462], [5.536, 9.448, 11.004], [2.628, 7.058, 8.733], [5.298, 7.05, 7.973], [6.586, 6.3, 8.565], [8.499, 9.592, 12.427], [7.691, 7.498, 8.63], [9.053, 6.675, 10.676], [1.378, 5.684, 6.969], [8.83, 8.685, 13.696], [4.303, 8.884, 11.862], [9.134, 2.658, 10.148], [0.651, 0.014, 11.304], [4.754, 1.205, 6.456], [3.985, 2.627, 6.793], [7.35, 0.58, 10.671], [9.47, 7.195, 13.449], [5.816, 10.239, 8.426], [1.142, 0.468, 6.238], [4.733, 8.252, 13.274], [9.658, 3.0, 8.678], [3.173, 10.02, 12.092], [2.437, 2.69, 6.244], [2.024, 1.581, 13.052], [10.167, 6.987, 8.424], [6.326, 5.167, 11.578], [3.717, 3.585, 10.866], [6.541, 0.546, 13.416], [7.506, 3.908, 5.33], [1.164, 8.103, 10.616], [5.941, 0.148, 10.002], [3.308, 9.922, 7.548], [9.462, 4.335, 12.308], [5.055, 7.336, 6.386], [0.462, 9.476, 10.074], [9.071, 7.604, 9.416], [6.307, 5.78, 10.078], [8.624, 1.819, 12.538], [9.411, 9.134, 9.784], [3.332, 4.762, 11.864], [1.452, 8.335, 6.644], [1.031, 9.946, 8.644], [2.416, 7.138, 10.306], [2.46, 1.437, 10.35], [5.306, 8.948, 6.162], [2.29, 5.716, 11.051], [7.3, 5.939, 12.673], [5.923, 6.235, 5.52], [10.247, 4.506, 8.83], [1.723, 9.815, 7.223], [6.281, 4.722, 6.092], [6.855, 5.044, 7.581], [4.933, 3.802, 6.164], [8.547, 2.899, 7.499], [9.44, 5.187, 6.426], [0.447, 2.175, 8.093], [0.943, 2.064, 6.523], [4.836, 10.209, 7.121], [2.077, 0.676, 11.734], [8.593, 3.155, 11.607], [9.822, 9.65, 17.83], [0.547, 6.773, 16.865], [1.405, 5.434, 23.636], [1.4, 7.875, 23.697], [10.154, 1.487, 23.275], [3.15, 5.483, 21.677], [4.9, 5.432, 23.634], [3.151, 0.235, 21.693], [3.15, 6.729, 23.266], [2.921, 0.85, 19.57], [6.905, 3.564, 18.14], [10.151, 8.208, 21.884], [9.916, 3.92, 17.996], [6.653, 1.487, 23.275], [5.028, 1.394, 19.185], [6.611, 0.282, 19.524], [6.924, 6.897, 18.969], [3.251, 5.169, 19.397], [6.648, 5.487, 21.676], [5.135, 9.677, 15.492], [1.404, 4.07, 22.159], [3.151, 2.953, 21.878], [8.402, 7.876, 23.699], [1.402, 2.632, 23.694], [8.482, 9.352, 20.054], [10.151, 6.731, 23.268], [1.025, 1.552, 18.942], [10.029, 6.964, 18.902], [0.824, 5.673, 15.336], [4.862, 4.139, 20.087], [6.785, 1.468, 16.348], [10.215, 5.143, 19.58], [4.902, 9.322, 22.175], [1.428, -0.629, 20.078], [10.154, 5.483, 21.68], [10.73, -0.215, 16.114], [8.403, 9.323, 22.178], [6.653, 2.958, 21.88], [8.403, 0.19, 23.652], [3.152, 1.485, 23.275], [1.402, 9.322, 22.176], [10.155, 2.953, 21.876], [8.405, 4.069, 22.157], [1.405, 0.188, 23.652], [4.9, 7.874, 23.696], [10.092, 0.219, 19.574], [4.903, 0.188, 23.651], [8.358, 1.281, 19.039], [1.386, 8.53, 16.448], [3.278, -0.189, 17.99], [5.087, 9.394, 20.124], [6.653, 8.212, 21.888], [8.405, 2.632, 23.69], [6.652, 0.239, 21.693], [6.651, 6.73, 23.266], [4.906, 5.165, 17.72], [1.15, 3.047, 17.518], [9.047, 7.143, 16.606], [4.901, 4.069, 22.158], [3.151, 8.208, 21.884], [4.378, 1.799, 15.174], [10.152, 0.234, 21.694], [1.434, 4.285, 20.128], [8.4, 5.435, 23.63], [6.608, 9.214, 18.155], [3.309, 9.372, 16.352], [8.396, 4.486, 20.104], [10.215, 1.679, 16.621], [4.901, 2.63, 23.691], [8.329, 2.62, 17.051], [8.429, 8.163, 18.277], [6.55, 4.99, 19.452], [4.943, 2.798, 17.259], [9.776, 9.586, 14.662], [1.65, 5.431, 17.98], [7.49, 8.35, 14.538], [5.868, 6.656, 15.557], [2.087, 0.297, 15.493], [1.932, 3.074, 15.625], [5.781, 8.249, 14.612], [7.988, 5.922, 14.936], [2.565, 4.34, 13.196], [5.842, 0.79, 14.977], [8.178, 3.935, 15.691], [3.892, 7.531, 16.875], [2.684, 1.76, 14.626], [5.463, 8.024, 19.093], [4.236, 6.846, 19.517], [9.057, 6.012, 12.176], [2.155, 4.678, 14.799], [3.662, 5.146, 15.532], [3.001, 2.951, 18.404]]}, "run_times": ["melt and quench of 2 cells with the learned potential PET-MAD, 64 runs (164 atoms): 3,118 to 6,490 s each on 4 vCPUs (AMD EPYC).", "r²SCAN relaxation in VASP, 128 runs (164 atoms): 824 to 10,440 s each on 16 vCPUs (AMD EPYC, Intel Xeon).", "HSE06 single point in VASP, 4 runs (164 atoms): 1,146 to 2,116 s each on 16 vCPUs (AMD EPYC)."]}